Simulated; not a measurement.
{"formula": "Cu2O", "space_group": "Pn-3m", "property": "a dopant's or impurity's charge states, levels and formation energy", "of": {"defect": "interstitial Ar"}, "series": ["Guests between the atoms in Cu2O (Pn-3m)", "Ar between the atoms in different crystals"], "results": {"r²SCAN": {"method": {"name": "r²SCAN supercell at one k-point, searched from several starting structures in PBEsol, corrected for its size, and set against HSE06's band edges, with the energies of the states that are stable or nearly so from a larger supercell of 120 atoms", "program": "VASP 6.6.1 for the supercells and the alignment of the band edges, and our DFT code for the host's permittivities, gap in HSE06 and competing phases, with our own scripts for the search, the relaxations and the size correction", "known_error": "As it's run here, against 10 measured levels of interstitials (all in Si or Ge), this method was 0.08 eV off on average, or 7% of the gap (18% at worst), where guessing mid-gap is 27% off. Any that it didn't find in the gap (2) count as at its edge. That passed our mark. The tests of the method as it's run here weren't blind: the calculation, and our rules for which values count, were refined after results on those cases had been seen, though nothing was fitted to them. Formation energies were checked only for 8 interstitial 3d metals in Si, and were 0.43 eV (16%) from measured ones on average, and mostly too low.", "formation_energies": "They are VASP's, all raised by 0.09 eV, which is our DFT code's difference from it on single points at a charge of 0, each with its own elements. That is because VASP's PAW files here are lighter."}, "values": {"host_band_gap_in_HSE06_eV": 2.03, "stable_charges": [0], "further_charges_may_be_stable": true, "transition_levels": [], "formation_energy_with_fermi_level_at_valence_band_top_eV": {"0": 3.48}, "formation_energy_with_fermi_level_in_mid_gap_eV": null, "growth_for_these_energies": {"favours_the_defect": "most", "chemical_potentials_from_elements_at_0_K_eV": {"Ar": 0.0}, "in_equilibrium_with": ["elemental Ar"]}}, "bader_charges": {"method": "Bader's partition of r²SCAN's density in our DFT code, on VASP's structures and spins, in units of e. They are usually much smaller than formal charges.", "by_the_cell's_charge": {"0": {"guest": -0.06, "nearest_neighbours": [{"element": "Cu", "count": 4, "mean_charge": 0.58, "in_the_perfect_crystal": 0.57}, {"element": "O", "count": 6, "mean_charge": -1.14, "in_the_perfect_crystal": -1.15}]}}}, "second_code": {"method": "Our DFT code repeated the stable states in r²SCAN as single points on VASP's structures and spins, with its own PAW files and its own energies of the elements. It then searched each for a lower electronic state, with the spin free and the atoms held. The structures, the band edges, any change in a larger supercell and any hydrogen-like estimate are taken from the first calculation, so those aren't checked.", "search_by_charge": {"0": "It found no state more than 0.05 eV lower."}}}, "HSE06": {"method": {"name": "HSE06 supercell at one k-point, with the atoms relaxed from where r²SCAN left them after a search in PBEsol, and corrected for its size, with r²SCAN's changes of energy in a larger supercell of 120 atoms", "program": "Our DFT code, after the semilocal runs in VASP 6.6.1, with our own scripts for the search, the relaxations and the size correction", "known_error": "As it's run here, against 9 measured levels of interstitials (all in Si or Ge), this method was 0.13 eV off on average, or 12% of the gap (28% at worst), where guessing mid-gap is 26% off. Any that it didn't find in the gap (2) count as at its edge. That missed our pass mark, since it lacked over a fifth of the levels. It gave no value for 1 more. The tests of the method as it's run here weren't blind: the calculation, and our rules for which values count, were refined after results on those cases had been seen, though nothing was fitted to them."}, "values": {"host_band_gap_eV": 2.03, "stable_charges": [0], "further_charges_may_be_stable": true, "transition_levels": []}}, "DD-RSH-CAM": {"method": {"name": "DD-RSH-CAM supercell at one k-point, with the atoms relaxed from where r²SCAN left them after a search in PBEsol, and corrected for its size, with r²SCAN's changes of energy in a larger supercell of 120 atoms", "program": "Our DFT code, after the semilocal runs in VASP 6.6.1, with our own scripts for the search, the relaxations and the size correction", "known_error": "As it's run here, against 9 measured levels of interstitials (all in Si or Ge), this method was 0.23 eV off on average, or 20% of the gap (54% at worst), and mostly too high, where guessing mid-gap is 26% off. Any that it didn't find in the gap (2) count as at its edge. That missed our pass mark, since it lacked over a fifth of the levels. It gave no value for 1 more. The tests of the method as it's run here weren't blind: the calculation, and our rules for which values count, were refined after results on those cases had been seen, though nothing was fitted to them."}, "values": {"host_band_gap_eV": 2.34, "stable_charges": [0], "further_charges_may_be_stable": true, "transition_levels": []}}}, "agreement": "The functionals r²SCAN, HSE06 and DD-RSH-CAM agree that this defect stays neutral, with no donor or acceptor level. Further charges may be stable in each. These results aren't independent: the hybrids start from r²SCAN's structures and spins, or from each other's, and try no other charge, and r²SCAN takes HSE06's band edges.", "explaining_quantities": {"about": "These are for the first supercell, and the charges that came out stable, except those whose energy is only an estimate. Each functional relaxes from the last one's structure, and stops once it's predicted to gain under 8 meV more (16 in r²SCAN, after its first step), so distances may be a few hundredths of an Å off its own minimum, or still the last one's. One k-point can split bonds that should be equal, by as much as 6% for a soft centre in a narrow gap, and so a splitting of that size doesn't show a real distortion. A guest's move off its site may be false too. Orbitals are Kohn–Sham ones at the supercell's one k-point, which misses the band edges, and count from that functional's own valence-band top with no correction for the cell's charge, so they aren't transition levels. The nearest atoms needn't all be bonded.", "host_band_edges_on_r²SCAN's_structure_with_the_mean_potentials_aligned": {"r²SCAN": {"valence_band_top_eV": 0.0, "conduction_band_bottom_eV": 0.79}, "HSE06": {"valence_band_top_eV": -0.82, "conduction_band_bottom_eV": 1.21}}, "host_static_permittivity_in_r²SCAN_principal_values": [9.2, 9.2, 9.2], "r²SCAN": {"moments_and_shares": "within VASP's atomic spheres", "by_charge": {"0": {"nearest_atoms_Å": {"Cu": [2.48, 2.49, 2.5, 2.52], "O": [2.63, 2.66, 2.81, 2.92, 2.93, 2.99]}, "largest_move_of_a_host_atom_Å": 0.84, "the_cell's_moment_μB": 0, "highest_filled_orbital": {"eV": -0.04, "percent_on_the_guest": 1}, "lowest_empty_orbital": {"eV": 1.08, "percent_on_the_guest": 0}}}}, "HSE06": {"moments_and_shares": "Hirshfeld's and Voronoi's, in our DFT code", "by_charge": {"0": {"is_settled": false, "nearest_atoms_Å": {"Cu": [2.44, 2.46, 2.46, 2.49], "O": [2.63, 2.65, 2.83, 2.92, 2.98, 3.03]}, "largest_move_of_a_host_atom_Å": 0.8, "the_cell's_moment_μB": 0, "highest_filled_orbital": {"eV": -0.04, "percent_on_the_guest": 1}, "lowest_empty_orbital": {"eV": 2.33, "percent_on_the_guest": 0}}}}, "DD-RSH-CAM": {"moments_and_shares": "Hirshfeld's and Voronoi's, in our DFT code", "by_charge": {"0": {"is_settled": false, "nearest_atoms_Å": {"Cu": [2.43, 2.44, 2.46, 2.49], "O": [2.63, 2.64, 2.85, 2.92, 3.02]}, "largest_move_of_a_host_atom_Å": 0.77, "the_cell's_moment_μB": 0, "highest_filled_orbital": {"eV": 0.01, "percent_on_the_guest": 1}, "lowest_empty_orbital": {"eV": 2.74, "percent_on_the_guest": 1}}}}}, "structure": {"host": {"relaxed_in": "r²SCAN", "relaxed_by": "our DFT code", "origin_choice": 2, "cell": {"a": 4.247}, "sites": [["Cu", "4b", 0, 0, 0], ["O", "2a", 0.25, 0.25, 0.25]], "starting_structure": "a measured one from the Crystallography Open Database"}, "defect_in_r²SCAN": {"supercell_vectors_Å": [[0.0, -4.247, -8.493], [-8.493, 0.0, 4.247], [-4.247, 8.493, 0.0]], "the_16_nearest_atoms_from_the_guest_by_charge_Å": {"0": [["Cu", 1.77, 1.14, 1.32], ["Cu", -1.83, 1.26, -1.13], ["Cu", 1.79, -1.4, -1.04], ["Cu", -1.73, -1.31, 1.27], ["O", -2.62, 0.02, 0.17], ["O", 2.66, -0.12, 0.14], ["O", -0.22, 2.0, -1.96], ["O", 0.27, -2.11, -2.0], ["O", -0.15, -2.08, 2.06], ["O", 0.3, 2.08, 2.12], ["Cu", 0.94, 1.04, -3.05], ["Cu", -0.94, -1.16, -3.03], ["Cu", 0.94, 3.13, -1.03], ["Cu", -0.85, 1.1, 3.17], ["Cu", -0.96, 3.1, 1.2], ["Cu", -0.96, -3.18, -1.13]]}}}, "notes": {"on all the methods": ["Charges from +2 to −1 were calculated, in a supercell of 54 atoms whose images lie 9.5 Å apart. There, at one mean-value k-point, away from Γ, VASP relaxed 20 defect structures with PBEsol, and then, with r²SCAN, the best at each charge that the defect held. A relaxation stops, often at its first step in the second functional, once it is predicted to gain under 4 meV more in the first or 8 meV in the second (16 after its first step), and that gain is counted. One that runs out of steps may have up to 50 meV left. The size correction (after Kumagai and Oba) uses a static permittivity of 9.2. Of the structures in PBEsol, 12 began from random places, at a charge of 0. Where PBEsol left other forms near the best there, the lowest few were relaxed in r²SCAN too. That stage found no clearly lower state that is counted.", "Only its likeliest places and some random ones were calculated, so a lower one may have been missed.", "A guest that takes a host atom's site, and leaves that atom between the others, can count as this defect too, but the search often misses such forms. The values aren't compared with those of the two as separate defects, which may cost less.", "Only the nearest neighbours are listed, so longer bonds may be left out.", "Every value leaves out spin–orbit coupling, which in r²SCAN narrows the host's gap by 0.09 eV (11%).", "The host was relaxed with its symmetry kept. On a coarser k-mesh that both codes took, VASP's gap with the supercell's PAW files differs from our DFT code's in HSE06 by +0.007 eV (+0.4%), and in DD-RSH-CAM by +0.018 eV (+0.8%).", "DD-RSH-CAM's share of exact exchange comes from the electronic permittivity in r²SCAN, and wasn't made self-consistent. Fitted to the screening in the random-phase approximation on r²SCAN's bands, its inverse range is 1.37 Å⁻¹.", "The search can still miss a lower structure. In 91 settled defects of a random sample, twelve further random starting structures at each charge that they held lowered the least energy at some Fermi level by over 0.1 eV in 11, in r²SCAN's first supercell. The median of those falls was 0.4 eV (17% of the gap), and the largest 1.9 eV. Counting unstable charges too, 27 of 424 states fell by over 0.1 eV. This record's values include no such further random structures.", "To scale any error here, 0.1 eV is 4.9% of this crystal's gap in HSE06. The tests and other runs of ours that the methods' notes cite mostly used earlier builds of the programs."], "on r²SCAN": ["Aligned by the mean electrostatic potential, HSE06's valence-band top lies 0.82 eV below r²SCAN's, and its conduction-band bottom 0.42 eV above r²SCAN's, whose gap is 0.79 eV with the supercell's settings. Unless it is said below, a deep level stays put while those edges move, so its depth changes by that edge's shift.", "With r²SCAN, VASP also relaxed the states that are stable or nearly so in a larger supercell, of 120 atoms whose images lie 12.7 Å apart, and corrected them likewise. That changed their energies by −0.06 eV at 0. The results include those changes, while the structures are the first cell's. Any other charge takes the change of the nearest one that was repeated. Counting from the valence-band top, the first cell alone gave no level in the gap.", "The defect is neutral at every Fermi level, with no level in the gap.", "At a charge of 0, it has 4 Cu at 2.48 to 2.52 Å and 6 O at 2.63 to 2.99 Å, and 4 Cu atoms have moved 0.7 to 0.8 Å away from it.", "At a charge of 0 at least one starting structure didn't settle, or moved atoms too far out for this cell, and is left out. The search stops at a charge of −1, though the defect may have room for more electrons. So a level may be missing, and the formation energy too high where the Fermi level is high. Runs beyond it were made, but some didn't settle or moved atoms too far out for this cell.", "These numbers aren't settled, and are only for information. In mid-gap the formation energy came out at 3.48 eV.", "The chemical potentials rest on energies at 0 K in r²SCAN, by our DFT code, of the elements, the host and any competing phases, each relaxed within its symmetry and searched for lower magnetic states in small cells. Those phases were picked from lists of known and predicted crystals by earlier calculations and learned potentials' estimates, so one may have been missed. Unmeasured cells that seem to be only the host with a little of the guest weren't counted."], "on HSE06": ["Our DFT code then relaxed the perfect cell and one of the defect's structures in HSE06, on the same lattice. The perfect cell's atoms moved by up to 0.01 Å, which gained 0.01 eV, and the defect's structures were given the same moves beforehand. The valence-band top is the perfect cell's highest level, moved by HSE06's step from its k-point to the true top, and the gap of 2.0 eV is HSE06's by our DFT code.", "At each structure's end our DFT code searched for a lower electronic state, with the net spin free. The atoms were held in that search, so it can miss a state that is lower only once they have moved. For the states that count it found none more than 0.03 eV lower.", "With r²SCAN, VASP also relaxed the states that are stable or nearly so in a larger supercell, of 120 atoms whose images lie 12.7 Å apart, and corrected them likewise. That changed their energies by −0.06 eV at 0. HSE06 wasn't run in that cell, and its energies at those charges are given the same changes. Any other charge takes the change of the nearest one that was repeated.", "The defect is neutral at every Fermi level, with no level found in the gap. No positive state was found to be stable in the gap. No negative state was found to be stable in the gap.", "Counting from the valence-band top, the study from r²SCAN's energies, in the same gap, has no level in the gap.", "At a charge of 0, it has 4 Cu at 2.44 to 2.49 Å and 4 O at 2.63 to 2.92 Å, and 4 Cu atoms have moved 0.6 to 0.8 Å away from it.", "The defect's own relaxation in HSE06 gained 0.09 eV at 0.", "At a charge of 0 at least one starting structure didn't settle, or moved atoms too far out for this cell, and is left out. The search stops at a charge of −1, though the defect may have room for more electrons. So a level may be missing where the Fermi level is high. Runs beyond it were made, but some didn't settle or moved atoms too far out for this cell."], "on DD-RSH-CAM": ["Our DFT code then relaxed the perfect cell and one of the defect's structures in DD-RSH-CAM, on the same lattice. The perfect cell's atoms moved by up to 0.01 Å, which gained 0.01 eV, and the defect's structures were given the same moves beforehand. The valence-band top is the perfect cell's highest level, moved by DD-RSH-CAM's step from its k-point to the true top, and the gap of 2.3 eV is DD-RSH-CAM's by our DFT code. DD-RSH-CAM's share of exact exchange falls from 100% at short range to 12% at long range, which is the inverse of the crystal's electronic permittivity, and is half way between at 0.3 Å. In our tests DD-RSH-CAM gives Cu₂O its measured gap, but makes those of CuCl, CuBr and CuI 0.5 to 0.8 eV too wide.", "At each structure's end our DFT code searched for a lower electronic state, with the net spin held, since that search didn't finish in the perfect cell. The atoms were held in that search, so it can miss a state that is lower only once they have moved. For the states that count it found none more than 0.03 eV lower.", "With r²SCAN, VASP also relaxed the states that are stable or nearly so in a larger supercell, of 120 atoms whose images lie 12.7 Å apart, and corrected them likewise. That changed their energies by −0.06 eV at 0. DD-RSH-CAM wasn't run in that cell, and its energies at those charges are given the same changes. Any other charge takes the change of the nearest one that was repeated.", "The defect is neutral at every Fermi level, with no level found in the gap. No positive state was found to be stable in the gap. No negative state was found to be stable in the gap.", "Counting from the valence-band top, the study from r²SCAN's energies, in HSE06's gap of 2.0 eV, has no level in the gap.", "At a charge of 0, it has 4 Cu at 2.43 to 2.49 Å and 4 O at 2.63 to 2.92 Å, and 4 Cu atoms have moved 0.6 to 0.8 Å away from it.", "The defect's own relaxation in DD-RSH-CAM gained 0.19 eV at 0.", "At a charge of 0 at least one starting structure didn't settle, or moved atoms too far out for this cell, and is left out. The search stops at a charge of −1, though the defect may have room for more electrons. So a level may be missing where the Fermi level is high. Runs beyond it were made, but some didn't settle or moved atoms too far out for this cell."]}, "run_times": ["HSE06 single point, with a search for lower states, in our DFT code (54 atoms): 329 s on 8 vCPUs (AMD EPYC).", "HSE06 relaxation, with a search for lower states, in our DFT code, 2 runs (54 to 55 atoms): 165 to 639 s each on 8 vCPUs (AMD EPYC).", "HSE06 band edges of the host in our DFT code (6 atoms): 7 s on 16 vCPUs (AMD EPYC).", "DD-RSH-CAM single point, with a search for lower states, in our DFT code (54 atoms): 2,139 s on 8 vCPUs (AMD EPYC).", "DD-RSH-CAM relaxation, with a search for lower states, in our DFT code, 3 runs (54 to 55 atoms): 234 to 517 s each on 8 vCPUs (AMD EPYC).", "DD-RSH-CAM band edges of the host in our DFT code (6 atoms): 8 s on 16 vCPUs (AMD EPYC).", "HSE06 single point of a reference in our DFT code (1 atoms): 6 s on 8 vCPUs (AMD EPYC).", "r²SCAN single point, with a search for lower states, in our DFT code, 2 runs (54 to 55 atoms): 31 to 105 s each on 8 vCPUs (AMD EPYC, Intel Xeon).", "r²SCAN single point of a reference in our DFT code (1 atoms): 6 s on 8 vCPUs (Intel Xeon)."]}